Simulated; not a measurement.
{"formula": "ScAsS", "space_group": "P4/nmm", "property": "band gap", "method": {"name": "HSE06, without phonons or spin–orbit coupling", "program": "dft", "known_error": "In our tests HSE06 closed several narrow gaps, of up to 0.3 eV, and an optical one of 0.75 eV. A zero can also be false where the real crystal has a lower symmetry."}, "notes": ["The calculation keeps the crystal's symmetry, so it could miss a gap that needs orbitals or charges to order, or atoms to pair."], "structure": {"origin_choice": 2, "cell": {"a": 3.678, "c": 8.068}, "sites": [["Sc", "2c", 0.25, 0.25, 0.2925], ["As", "2a", 0.75, 0.25, 0], ["S", "2c", 0.25, 0.25, 0.6239]], "relaxed_in": "r²SCAN", "starting_structure": "a calculated one from the Alexandria database"}, "values": {"band_gap_eV": 0.0}, "ground_state": {"method": "r²SCAN", "program": "dft", "energy_above_hull_meV_per_atom": 59, "band_gap_eV": 0.0, "magnetic_order": "none"}, "notes_on_the_results": {"notes": ["The valence and conduction bands overlap, by at least 0.32 eV."]}, "run_times": {"this_property": ["HSE06 single point with band energies (6 atoms, 128 k-points, bands at 9 k-points): 9 s on 16 vCPUs (Intel Xeon 6975P-C)."]}}